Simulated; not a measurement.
{"series": "Exchange of hydroxide, oxide or water for H₂O₂, to give M(V) with 1 × peroxide, at a net charge of −1", "what_changes": "the element M", "about": "These values are gathered from the members' own records, and the series may have further members that aren't given here. A pair of members is compared in the methods that have both. The methods disagree on it if two put it in opposite orders, each by more than any stated margin, and it's otherwise too close to tell if one is within that margin. Signs are counted likewise. A percentage is null where the mean size is within the margin. Agreement between methods doesn't show that they're right.", "quantities": [{"quantity": "log₁₀ K of exchange, with 12 outer waters", "methods_and_checks": ["Single points in def2-TZVPD and SMD water, with any CCSD(T) in a local approximation (DLPNO) and near its basis limit, on B3LYP-D4's structures and vibrations of the lowest forms that a learned potential proposed, at 25 °C. Any CCSD(T) has ωB97M-V's outer waters. All methods share their arrangements, which scatter by about 6 kJ/mol a solute, so small differences between members may be chance. We found too few measured constants of this sort to check it. As a rough guide, this is the check of our binding constants. Against 553 binding constants that were measured, or follow from measured constants, ωB97M-V's values with 12 outer waters were 2.5 powers of ten off on average (50% of their mean size), with a mean error of +1.8.", {"for": ["V", "Nb", "Ta"], "about": "The local approximation can err more for a metal's oxo ions than for other species. On seven such reactions it was within 0.04 eV of canonical CCSD(T) for four, and off by 1.0, 2.2 and 2.3 powers of ten for the rest, the last being for HMnO₄'s pKa with no outer waters, which it puts at −2.0 against the canonical −4.3 (about 50% off)."}], "members": [{"member": "V", "note": "[VO₂(OH)₂]⁻ + H₂O₂ ⇌ [VO(O₂)(OH)₂]⁻ + H₂O. Its record lists a doubt.", "ωB97M-V": 4.1, "PBE0-D3(BJ)": 4.8, "r²SCAN-D4": 5.2, "CCSD(T)": 3.8}, {"member": "As", "note": "[AsO₂(OH)₂]⁻ + H₂O₂ ⇌ [AsO₂(HO₂)(OH)]⁻ + H₂O.", "ωB97M-V": -2.9, "PBE0-D3(BJ)": -3.0, "r²SCAN-D4": -2.9, "CCSD(T)": -2.5}, {"member": "Nb", "note": "[NbO(OH)₄(H₂O)]⁻ + H₂O₂ ⇌ [NbO(O₂)(OH)₂(H₂O)₂]⁻ + H₂O.", "ωB97M-V": 7.3, "PBE0-D3(BJ)": 7.2, "r²SCAN-D4": 8.3}, {"member": "Sb", "note": "[Sb(OH)₆]⁻ + H₂O₂ ⇌ [Sb(HO₂)(OH)₅]⁻ + H₂O.", "ωB97M-V": 1.9, "PBE0-D3(BJ)": 2.4, "r²SCAN-D4": 1.8, "CCSD(T)": 1.9}, {"member": "Ta", "note": "[TaO(OH)₄(H₂O)]⁻ + H₂O₂ ⇌ [Ta(O₂)(OH)₄(H₂O)]⁻ + H₂O.", "ωB97M-V": 6.3, "PBE0-D3(BJ)": 6.7, "r²SCAN-D4": 7.4, "CCSD(T)": 6.2}]}, {"quantity": "log₁₀ K of exchange, with no outer waters", "methods_and_checks": ["Single points in def2-TZVPD and SMD water, with any CCSD(T) in a local approximation (DLPNO) and near its basis limit, on B3LYP-D4's structures and vibrations of the lowest forms that a learned potential proposed, at 25 °C. Each species' form was chosen by ωB97M-V, allowing for outer waters, and so needn't be its lowest without them, or in another method. We found too few measured constants of this sort to check it. As a rough guide, this is the check of our binding constants. Against 553 binding constants that were measured, or follow from measured constants, ωB97M-V's values with no outer waters were 9.3 powers of ten off on average (185% of their mean size), with a mean error of +9.3.", {"for": ["V", "Nb", "Ta"], "about": "The local approximation can err more for a metal's oxo ions than for other species. On seven such reactions it was within 0.04 eV of canonical CCSD(T) for four, and off by 1.0, 2.2 and 2.3 powers of ten for the rest, the last being for HMnO₄'s pKa with no outer waters, which it puts at −2.0 against the canonical −4.3 (about 50% off)."}], "members": [{"member": "V", "note": "[VO₂(OH)₂]⁻ + H₂O₂ ⇌ [VO(O₂)(OH)₂]⁻ + H₂O. Its record lists a doubt.", "ωB97M-V": 4.3, "PBE0-D3(BJ)": 4.7, "r²SCAN-D4": 6.9, "LC-ωPBE-D3(BJ)": 4.2, "CCSD(T)": 4.0}, {"member": "As", "note": "[AsO₂(OH)₂]⁻ + H₂O₂ ⇌ [AsO₂(HO₂)(OH)]⁻ + H₂O.", "ωB97M-V": -2.1, "PBE0-D3(BJ)": -2.0, "r²SCAN-D4": -1.0, "LC-ωPBE-D3(BJ)": -2.5, "CCSD(T)": -1.7}, {"member": "Nb", "note": "[NbO(OH)₄(H₂O)]⁻ + H₂O₂ ⇌ [NbO(O₂)(OH)₂(H₂O)₂]⁻ + H₂O.", "ωB97M-V": 5.6, "PBE0-D3(BJ)": 5.6, "r²SCAN-D4": 7.3, "LC-ωPBE-D3(BJ)": 5.1}, {"member": "Sb", "note": "[Sb(OH)₆]⁻ + H₂O₂ ⇌ [Sb(HO₂)(OH)₅]⁻ + H₂O.", "ωB97M-V": -0.3, "PBE0-D3(BJ)": -0.2, "r²SCAN-D4": 0.5, "LC-ωPBE-D3(BJ)": -0.7, "CCSD(T)": -0.2}, {"member": "Ta", "note": "[TaO(OH)₄(H₂O)]⁻ + H₂O₂ ⇌ [Ta(O₂)(OH)₄(H₂O)]⁻ + H₂O.", "ωB97M-V": 5.7, "PBE0-D3(BJ)": 5.3, "r²SCAN-D4": 7.4, "LC-ωPBE-D3(BJ)": 5.4, "CCSD(T)": 5.6}]}, {"quantity": "the product's shortest bond from the centre to that ligand, in Å", "methods_and_checks": ["B3LYP-D4 in C-PCM water, with no outer waters. Each species' form was chosen by ωB97M-V, allowing for outer waters, and so needn't be its lowest without them, or in another method."], "members": [{"member": "V", "note": "In [VO(O₂)(OH)₂]⁻.", "B3LYP-D4": 1.858}, {"member": "As", "note": "In [AsO₂(HO₂)(OH)]⁻.", "B3LYP-D4": 1.837}, {"member": "Nb", "note": "In [NbO(O₂)(OH)₂(H₂O)₂]⁻.", "B3LYP-D4": 2.003}, {"member": "Sb", "note": "In [Sb(HO₂)(OH)₅]⁻.", "B3LYP-D4": 2.082}, {"member": "Ta", "note": "In [Ta(O₂)(OH)₄(H₂O)]⁻.", "B3LYP-D4": 2.01}]}]}